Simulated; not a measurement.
{"formula": "Na2MnGe2Se6", "space_group": "I4/mcm", "property": "relaxed structure and ground state", "method": {"name": "BLYP", "program": "dft", "in_general": "The crystal is relaxed with density functional theory in a plane-wave PAW code, using BLYP, a GGA functional, with spin. DFT starts from a learned potential's guess (PET-MAD or PET-OMat) where that lies near the starting structure, and from the starting structure too where the guess goes far. A few collinear magnetic orders are tried wherever a moment survives, and the relaxation keeps the starting symmetry unless such an order lowers it. All this is at 0 K, for perfectly ordered crystals, without zero-point energy, spin–orbit coupling, a Hubbard U or long-range dispersion forces."}, "values": {"volume_Å3_per_atom": 30.35, "density_g_per_cm3": 3.58, "formation_energy_eV_per_atom": -0.608, "band_gap_eV": 0.99, "least_direct_gap_eV": 1.02, "magnetic_order": "antiferromagnetic", "net_spin_moment_μB_per_formula_unit": 0.0, "largest_atomic_spin_moment_μB": 4.17}, "structure": {"cell": {"a": 8.227, "c": 19.729}, "sites": [["Na", "8f", 0, 0, 0.1287], ["Mn", "4b", 0, 0.5, 0.25], ["Ge", "8g", 0, 0.5, 0.0833], ["Se", "8h", 0.1576, 0.6576, 0], ["Se", "16l", 0.1622, 0.6622, 0.3407]], "relaxed_in": "BLYP", "starting_structure": "a measured one from the Crystallography Open Database", "before_relaxation": {"space_group": "I4/mcm", "cell": {"a": 7.772, "c": 19.077}, "sites": [["Na", "8f", 0, 0, 0.113], ["Mn", "4b", 0, 0.5, 0.25], ["Ge", "8g", 0, 0.5, 0.0842], ["Se", "8h", 0.1624, 0.6624, 0], ["Se", "16l", 0.1705, 0.6705, 0.3423]]}}, "measured": ["Measured at 153 K: a = 7.772 Å and c = 19.077 Å (Zhou et al., Journal of Materials Chemistry C, 2016; COD 7235124). The relaxed volume is 15.9% larger. In the measured cell, the relaxed fractional coordinates put every atom within 0.30 Å of its measured place."], "notes_on_the_results": {"notes": ["Relaxed Na₂MnGe₂Se₆: space group I4/mcm, 22 atoms in the primitive cell, 30.35 Å³ per atom, 3.58 g/cm³", "Neighbours: Na has 4 Se at 3.14 Å [NaSe₄, all to one side, with angles of 88 and 158°]. Mn has 4 Se at 2.60 Å [MnSe₄ tetrahedron, angles 93 to 118°]. Ge has 4 Se (2 at 2.41 and 2 at 2.46 Å) [GeSe₄ tetrahedron, angles 96 to 115°]. Se1 has 2 Ge at 2.46 Å (84° apart). Se2 has 1 Ge at 2.41 Å, 1 Mn at 2.60 Å (Ge–Se–Mn 82°) and 2 Na at 3.14 Å. The shortest Ge–Ge distance is 3.29 Å and Mn–Ge 3.29 Å.", "DFT ends in this structure both from the starting structure and from a learned potential's guess.", "Formation energy: −0.608 eV per atom, from bcc Na (space group Im-3m), α-Mn (space group I-43m, taken as ferrimagnetic, unlike the real metal), Ge (space group Fd-3m) and trigonal Se (space group P3_121).", "Magnetism: antiferromagnetic, with no net moment. Spins are opposed in all of the Mn–Mn pairs at 5.82 Å and in none at 8.23 Å. The spins form alternating (100) layers, 4.1 Å apart. The moments within atomic spheres, whose radii are about 0.4 of each atom's shortest bond and so grow with it, are Mn ±4.17 μB.", "This is the lowest state found from seven collinear starts. On the structure relaxed from parallel spins, rougher runs with fewer k-points give the states these energies in meV per Mn, by the share of Mn–Mn pairs that are opposed: this order (all at 5.82 Å and none at 9.86 Å), −12.4; none at 5.82 Å and all at 9.86 Å, −10.3; half at 5.82 Å and half at 9.86 Å, −8.0; half at 5.82 Å and all at 9.86 Å, −7.8; parallel, 0. With the full k-points, and relaxed only where that promised a gain, this state lies 12.2 meV per Mn below parallel spins. Relaxing this order promised next to no gain, so its structure is the one to which the parallel start relaxed. The list leaves out further states, from −6.7 up.", "Band gap (BLYP): 0.99 eV, indirect. The least direct gap is 1.02 eV. That is in the zone of the magnetic cell, which is twice as large as the crystal's primitive cell and folds its bands."]}, "run_times": {"this_calculation": ["BLYP single point, 10 runs (22 atoms, spin-polarised): from 32 s (16 k-points) to 78 s (75 k-points) on 4 vCPUs (Intel Xeon), summing to 8.8 min.", "BLYP single point, 6 runs (44 atoms, spin-polarised): from 12 s (16 k-points, light settings) to 52 s (32 k-points) on 16 vCPUs, summing to 3.5 min.", "BLYP relaxation, 2 runs (22 atoms, spin-polarised): 16 s (3×3×3 k-mesh, 6 steps) and 27 s (32 k-points, 8 steps) on 16 vCPUs.", "BLYP single point with band energies, 2 runs (44 atoms, 32 k-points, spin-polarised): 60 s (bands at 18 k-points) and 2.0 min (bands at 31 k-points) on 16 vCPUs.", "Together these used 2.5 vCPU-hours."]}}